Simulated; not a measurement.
{"formula": "BaV2O5", "space_group": "Pmmn", "property": "infrared spectrum", "method": {"name": "r²SCAN+U (U = 1 eV on V), from the harmonic vibrations at Γ and the Born charges, with those charges from Berry phases, and with the electronic permittivity in HSE06", "program": "dft", "known_error": "In our tests of r²SCAN on 200 measured infrared and Raman lines of 41 crystals, half of the frequencies were within 1.6% and nine in ten within 7%, soft ones worst, but no intensity was compared with a measurement; none of those tests was on a magnet."}, "notes": ["In our tests HSE06's electronic permittivity was 5% below the measured one in MnO, and 7 to 25% below PBEsol+U's in four oxides.", "By symmetry, the optical modes are 8Ag + 3B1g + 5B2g + 8B3g, seen in Raman spectra alone; 7B1u + 7B2u + 4B3u, seen in infrared spectra alone; and 3Au, seen in neither.", "Only a few kinds of bond are examined in naming a mode's motion, so it may also stretch others.", "The lines are at their harmonic, transverse frequencies. Stability away from Γ wasn't calculated. Intensities are areas, averaged over directions and for a mole of the formula as it's written. A relative one has the largest as 100, and is null where symmetry forbids the line. Brackets give the direction of the field that is absorbed. Only the main shares of the kinetic energy are given.", "The remaining notes are on the crystal's structure and ground state.", "r²SCAN+U can choose the wrong magnetic order, or give one to a crystal that really has none.", "A U can give moments to a compound with one d electron that really has none, as it does the metal SrVO₃, and VO₂, whose ions really pair."], "caution": "Some of these results are doubtful; see the notes after them.", "values": {"infrared_active_lines": 18, "strongest_line_cm-1": 556, "its_intensity_km_per_mol": 2043, "total_intensity_km_per_mol": 6483, "highest_polar_longitudinal_frequency_cm-1": 1006, "lines": [{"frequency_cm-1": 65, "symmetry": "B3g", "relative_intensity": null, "raman_active": true, "kinetic_energy": "Ba 84%"}, {"frequency_cm-1": 73, "symmetry": "Ag", "relative_intensity": null, "raman_active": true, "kinetic_energy": "Ba 76%"}, {"frequency_cm-1": 88, "symmetry": "B2g", "relative_intensity": null, "raman_active": true, "kinetic_energy": "Ba 90%"}, {"frequency_cm-1": 104, "symmetry": "B2u (∥ b)", "relative_intensity": 0, "raman_active": false, "kinetic_energy": "O 50%, V 50%"}, {"frequency_cm-1": 113, "symmetry": "B2u (∥ b)", "relative_intensity": 3, "raman_active": false, "kinetic_energy": "Ba 56%, V 27%, O 18%"}, {"frequency_cm-1": 128, "symmetry": "Au", "relative_intensity": null, "raman_active": false, "kinetic_energy": "V 64%, O 36%"}, {"frequency_cm-1": 134, "symmetry": "B1u (∥ c)", "relative_intensity": 7, "raman_active": false, "kinetic_energy": "Ba 52%, V 25%, O 23%"}, {"frequency_cm-1": 138, "symmetry": "B3u (∥ a)", "relative_intensity": 2, "raman_active": false, "kinetic_energy": "Ba 55%, V 32%"}, {"frequency_cm-1": 168, "symmetry": "Ag", "relative_intensity": null, "raman_active": true, "kinetic_energy": "O 45%, V 34%, Ba 22%"}, {"frequency_cm-1": 170, "symmetry": "B3g", "relative_intensity": null, "raman_active": true, "kinetic_energy": "V 48%, O 42%"}, {"frequency_cm-1": 191, "symmetry": "B1u (∥ c)", "relative_intensity": 0, "raman_active": false, "kinetic_energy": "O 51%, V 44%"}, {"frequency_cm-1": 208, "symmetry": "B2u (∥ b)", "relative_intensity": 3, "raman_active": false, "kinetic_energy": "O 93%"}, {"frequency_cm-1": 212, "symmetry": "B1g", "relative_intensity": null, "raman_active": true, "kinetic_energy": "O 51%, V 49%"}, {"frequency_cm-1": 213, "symmetry": "B2g", "relative_intensity": null, "raman_active": true, "kinetic_energy": "V 50%, O 41%"}, {"frequency_cm-1": 243, "symmetry": "B3g", "relative_intensity": null, "raman_active": true, "kinetic_energy": "O 82%"}, {"frequency_cm-1": 260, "symmetry": "B1u (∥ c)", "relative_intensity": 0, "raman_active": false, "kinetic_energy": "O 87%"}, {"frequency_cm-1": 270, "symmetry": "B3u (∥ a)", "relative_intensity": 1, "raman_active": false, "kinetic_energy": "O 97%"}, {"frequency_cm-1": 276, "symmetry": "Ag", "relative_intensity": null, "raman_active": true, "kinetic_energy": "O 87%"}, {"frequency_cm-1": 280, "symmetry": "Au", "relative_intensity": null, "raman_active": false, "kinetic_energy": "O 87%"}, {"frequency_cm-1": 288, "symmetry": "Ag", "relative_intensity": null, "raman_active": true, "kinetic_energy": "O 90%"}, {"frequency_cm-1": 301, "symmetry": "B2g", "relative_intensity": null, "raman_active": true, "kinetic_energy": "O 83%, V 17%"}, {"frequency_cm-1": 305, "symmetry": "B3g", "relative_intensity": null, "raman_active": true, "kinetic_energy": "O 77%, V 22%"}, {"frequency_cm-1": 319, "symmetry": "B1g", "relative_intensity": null, "raman_active": true, "kinetic_energy": "O 51%, V 49%"}, {"frequency_cm-1": 346, "symmetry": "B3g", "relative_intensity": null, "raman_active": true, "kinetic_energy": "V 65%, O 34%"}, {"frequency_cm-1": 346, "symmetry": "B1u (∥ c)", "relative_intensity": 1, "raman_active": false, "kinetic_energy": "O 97%"}, {"frequency_cm-1": 353, "symmetry": "B3u (∥ a)", "relative_intensity": 25, "raman_active": false, "kinetic_energy": "O 84%"}, {"frequency_cm-1": 354, "symmetry": "B2g", "relative_intensity": null, "raman_active": true, "kinetic_energy": "O 71%, V 28%"}, {"frequency_cm-1": 397, "symmetry": "B2u (∥ b)", "relative_intensity": 2, "raman_active": false, "kinetic_energy": "O 80%, V 20%"}, {"frequency_cm-1": 401, "symmetry": "Ag", "relative_intensity": null, "raman_active": true, "kinetic_energy": "V 52%, O 48%"}, {"frequency_cm-1": 442, "symmetry": "Au", "relative_intensity": null, "raman_active": false, "kinetic_energy": "O 77%, V 23%"}, {"frequency_cm-1": 449, "symmetry": "B3u (∥ a)", "relative_intensity": 80, "raman_active": false, "kinetic_energy": "O 81%, V 19%"}, {"frequency_cm-1": 492, "symmetry": "Ag", "relative_intensity": null, "raman_active": true, "kinetic_energy": "O 52%, V 48%", "motion": "stretches V–O"}, {"frequency_cm-1": 513, "symmetry": "B1u (∥ c)", "relative_intensity": 13, "raman_active": false, "kinetic_energy": "O 73%, V 27%"}, {"frequency_cm-1": 556, "symmetry": "B2u (∥ b)", "relative_intensity": 100, "raman_active": false, "kinetic_energy": "O 68%, V 32%", "motion": "stretches V–O"}, {"frequency_cm-1": 559, "symmetry": "B3g", "relative_intensity": null, "raman_active": true, "kinetic_energy": "O 96%", "motion": "stretches V–O"}, {"frequency_cm-1": 562, "symmetry": "B1g", "relative_intensity": null, "raman_active": true, "kinetic_energy": "O 98%"}, {"frequency_cm-1": 564, "symmetry": "Ag", "relative_intensity": null, "raman_active": true, "kinetic_energy": "O 95%", "motion": "stretches V–O"}, {"frequency_cm-1": 566, "symmetry": "B2g", "relative_intensity": null, "raman_active": true, "kinetic_energy": "O 99%"}, {"frequency_cm-1": 642, "symmetry": "B2u (∥ b)", "relative_intensity": 2, "raman_active": false, "kinetic_energy": "O 92%", "motion": "stretches V–O"}, {"frequency_cm-1": 679, "symmetry": "B1u (∥ c)", "relative_intensity": 0, "raman_active": false, "kinetic_energy": "O 69%, V 31%", "motion": "stretches V–O"}, {"frequency_cm-1": 697, "symmetry": "B3g", "relative_intensity": null, "raman_active": true, "kinetic_energy": "O 79%, V 21%", "motion": "stretches V–O"}, {"frequency_cm-1": 879, "symmetry": "B2u (∥ b)", "relative_intensity": 7, "raman_active": false, "kinetic_energy": "O 75%, V 25%", "motion": "stretches V–O"}, {"frequency_cm-1": 912, "symmetry": "B1u (∥ c)", "relative_intensity": 69, "raman_active": false, "kinetic_energy": "O 74%, V 26%", "motion": "stretches V–O"}, {"frequency_cm-1": 923, "symmetry": "B3g", "relative_intensity": null, "raman_active": true, "kinetic_energy": "O 76%, V 24%", "motion": "stretches V–O"}, {"frequency_cm-1": 947, "symmetry": "Ag", "relative_intensity": null, "raman_active": true, "kinetic_energy": "O 74%, V 26%", "motion": "stretches V–O"}]}, "structure": {"origin_choice": 2, "cell": {"a": 3.852, "b": 10.876, "c": 5.546}, "sites": [["Ba", "2a", 0.25, 0.25, 0.112], ["V", "4e", 0.25, 0.5947, 0.4026], ["O", "2b", 0.25, 0.75, 0.5597], ["O", "4e", 0.25, 0.0739, 0.506], ["O", "4e", 0.25, 0.6086, 0.1066]], "relaxed_in": "r²SCAN+U (U = 1 eV on V)", "starting_structure": "a guess, made by putting other elements into another crystal's structure, and relaxing or resizing it with learned potentials"}, "ground_state": {"method": "r²SCAN+U", "program": "dft", "energy_above_hull_meV_per_atom": 37, "magnetic_order": "antiferromagnetic"}, "notes_on_the_results": {"notes": ["The second strongest line, at 449 cm⁻¹, is 80% as strong as the strongest, so a small error could make them change places.", "The Born charges, as means over directions and each element's atoms, are 2.88 for Ba, 3.64 for V and −2.03 for O. A line's dipole needn't follow from the mean Born charges, since their principal values run from −3.99 to −0.89 for O."]}, "run_times": {"this_property": ["r²SCAN+U finite-difference Γ-point phonons with their ground state (16 atoms, 64 k-points, spin-polarised): 15 min on 16 vCPUs (AMD EPYC).", "r²SCAN+U single point with Berry-phase polarisation, 19 runs (16 atoms, 144 k-points, spin-polarised): 56 s to 2.1 min each on 16 vCPUs (AMD EPYC), summing to 31 min.", "HSE06 single point (16 atoms, 24 k-points, spin-polarised): 2.2 min on 16 vCPUs (AMD EPYC).", "HSE06 DFPT permittivity and Born charges with their ground state (16 atoms, 24 k-points, spin-polarised): 11 min on 32 vCPUs (AMD EPYC).", "Together these used 19 vCPU-hours."]}}